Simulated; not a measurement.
{"property": "capture of carriers at a defect's level", "host": "hexagonal La₂O₃", "formula": "La2O3", "space_group": "P-3m1", "defect": "Sb on a site of La", "symbol": "Sb_La", "level": "(0/-1)", "series": ["Capture at the levels of Sb_La in hexagonal La₂O₃", "Capture at the (0/-1) level of Sb_La in hexagonal La₂O₃, alone and with a neighbouring defect", "Capture at the (0/-1) level of defects on a site of La in hexagonal La₂O₃", "Capture at the (0/-1) level of Sb on a cation's site, in several hosts"], "method": "Every value is calculated by DFT, and not measured, in our plane-wave PAW DFT code. Each is under its method's name: the screened hybrid HSE06; DD-r²SCAN, which is r²SCAN with a share of 1/ε∞ = 0.225 of unscreened exact exchange; the middle-range hybrid HISS; or plain r²SCAN, whose gap is too narrow. The cell has 120 sites, on r²SCAN's lattice, with one mean-value k-point and smooth cutoffs centred on 510 eV (HSE06 and HISS) and 540 eV (DD-r²SCAN and r²SCAN). Each charge's start came from a search of many sites, shapes and spins in r²SCAN and HSE06. HSE06 relaxed those starts. To find two states that a downhill path joins, one charge's structure is then given the other charge and relaxed. Each method relaxed both states at those spins, and followed each along the line through the minima, with closed shells kept unpolarised. Lower electronic states were searched for at both minima's structures, and not at the other points. The points take a looser SCF tolerance than the default, which moved a test's energy by under 0.2 meV. Where the carrier leaves its orbital on the defect, the difference of the two curves is extended as a straight line. Levels have Kumagai and Oba's correction (Phys. Rev. B 89, 195205), and count from that method's own band edges. The ions beyond the cell are added, as a second vibration that a point charge displaces, to the relaxation energies, Huang–Rhys factors, light, barriers and cross-sections. Cross-sections follow Alkauskas, Yan and Van de Walle (Phys. Rev. B 90, 075202), on each method's anharmonic curves. All take HSE06's electron–phonon coupling with the bands within 26 meV of the edge, uncorrected for the cell's charge, and a point charge's Sommerfeld factor at HSE06's harmonic mean mass. That analysis is by our own code. There is no spin–orbit coupling, dispersion term, vibrational entropy or narrowing of the gap by vibrations.", "lab_check": {"result": "This kind missed most of the marks that were set before it was compared with measurements. Only its levels passed. The figures are HSE06's, mostly for Si, Ge and GaN, and no gate oxide or silicon nitride was checked.", "levels": "Passed in HSE06 and DD-r²SCAN, and missed in the other two. 55 of 57 were found, and missed by 0.13 eV on average (10% of the gap), and by up to 0.67. DD-r²SCAN's missed by 0.13, HISS's by 0.18 and r²SCAN's by 0.28. Differences within a host missed by 0.14 eV, which is 90% of their mean size, though those over 0.2 eV had the right sign in 93% of pairs. The only three in oxides (Ga₂O₃ and ZnO) were all about 0.4 eV too shallow (34 to 71% of their depth). HSE06's gaps of GaN and AlN are 8% too narrow, and the other hybrids' 5 to 16% too wide. Oxides' gaps may be further off.", "relaxation_energies": "Missed. 20 were too large by 0.17 eV on average (53% of the measured mean), as an offset and not a factor, and the other hybrids' were larger still. In GaN about 0.07 eV of that comes from how the measured ones are defined. Changes within a host were good to 28%, and those over 0.1 eV had the right sign in 96% of pairs. Ten phonon energies were 37% too low, largely as they leave out the ions beyond the cell.", "light": "Missed. All 16 energies were too low, by 0.45 eV on average (17%; DD-r²SCAN's missed by 12% and HISS's by 11%) and by up to 1.3 in ZnO, though changes over 0.2 eV within a host all had the right sign. Ten widths in GaN were within 11% on average, but their order was unreliable.", "cross_sections": "Missed badly. 30 of 44 got a value. The 16 that release under three times their relaxation energy were off by a median factor of 10, and by up to 10⁵. The other 14 were off by a median factor of about 6,000, and by up to 10¹⁰ or more, nearly all too low, as were all 7 at attractive centres.", "barriers": "Missed. The cross-sections' own had a value for only 11, which missed by 0.02 eV on average, or as much as their size. Of the 16 classical barriers on the curves, 8 were under 0.1 eV, and the rest were 0.12 to 2.3 eV. So a high barrier or a small cross-section here doesn't show that the real capture is slow."}, "known_error": "A random sample, of 69 levels of 25 defects, was repeated in HSE06 in a cell about twice as large, at one k-point. In gaps over 2 eV the levels moved by 0.3% of the gap on average, the relaxation energies by 1.5% of their mean and the barriers by 5% of theirs. In narrower gaps those were 1.3%, 7% and 27%, the last mostly in a few cases. Cross-sections typically moved under twofold, but at worst by over 10⁵ (in Ge). By the later, fuller set of those repeats, about one in nine distances between the minima, and one in seven Huang–Rhys factors, moved by 10% or more. Searching 26 crossings in all coordinates changed their barriers by about 20% of their mean, and lowered 5 by over 0.1 eV. In a small cell, VASP's HSE06 repeated 172 sums of the two relaxation energies to 0.3% of their mean in the wider gaps, and to 0.5% in the narrower. In one more it ended in another electronic state, and was 55% higher. A barrier that rests on an extended curve is rough. Searching 47 defects again, with three times the random moves, found a state that was over 0.1 eV lower at 5 of their 154 stable charges (3%), all in oxides.", "definitions": "Q is the mass-weighted distance along the straight line from the higher charge's minimum (x = 0) to the lower's (x = 1). A charge's relaxation energy is its energy at the other's structure above its own minimum. Its phonon energy is from the cell's curvature along Q about that minimum, and its Huang–Rhys factor counts the phonons in its relaxation. A barrier on the curves is the least classical energy at which the two states meet, with the carrier at its band's edge. Tunnelling or a crossing off the line can make a real activation energy far lower, and a repulsive centre's field adds to it. Marcus's is (released − λ)²/4λ, for the mean relaxation energy λ, where the two are within twofold. A capture is inverted if it releases more than the final charge's relaxation energy. Light's energies are vertical ones, between the level and that band's edge. They're given where they lie in the gap and both charges keep the carrier on the defect, and don't show that it glows. A width is at half height, for a Gaussian. It takes one vibration along the line for all those in the cell, and so is narrower than they would give wherever soft and stiff ones both take part. A cross-section is for direct capture by many phonons alone, into one final structure, and is the coefficient over √(3kT/m), with the density-of-states mass. It leaves out capture through excited or hydrogen-like states, other vibrations, Auger capture and light, so a real one can be far larger. The carrier is taken to be in its band, though many oxides trap holes by themselves. A host's atom between the sites, with an empty site beside it, has sometimes just swung aside by about 1 Å, with its bonds whole. A small v is a vacancy.", "notes_with_values_in_HSE06_unless_they_name_another_method": ["In this host HSE06 traps a hole with no defect, about 0.29 eV from its band's edge. So a defect binds one only by as much as its level is deeper than that.", "Some of these results are doubtful; see the notes after them."], "band_gap_eV": {"HSE06": 5.24, "DD-r²SCAN": 6.03, "HISS": 5.89, "r²SCAN": 4.23}, "level_above_valence_band_eV": {"HSE06": 4.57, "DD-r²SCAN": 5.06, "HISS": 5.21, "r²SCAN": 3.89}, "distance_between_the_minima_u½Å": {"HSE06": 7.06, "DD-r²SCAN": 6.93, "HISS": 6.91, "r²SCAN": 6.82}, "longest_move_of_an_atom_Å": {"HSE06": 0.55, "DD-r²SCAN": 0.54, "HISS": 0.54, "r²SCAN": 0.54}, "part_of_each_relaxation_energy_from_ions_beyond_the_cell_eV": 0.31, "states": [{"charge": 0, "net_spin_μB": 0, "structure_in_HSE06": "One Sb lies on a 7-fold site of La, with 4 O at 2.03 to 2.13 Å.", "relaxation_energy_eV": {"HSE06": 2.03, "DD-r²SCAN": 2.13, "HISS": 2.19, "r²SCAN": 1.93}, "phonon_energy_meV": {"HSE06": 26, "DD-r²SCAN": 27, "HISS": 27, "r²SCAN": 25}, "Huang_Rhys_factor": {"HSE06": 72.0, "DD-r²SCAN": 72.0, "HISS": 74.0, "r²SCAN": 69.0}}, {"charge": -1, "net_spin_μB": 1, "structure_in_HSE06": "One Sb lies 0.64 Å from a 7-fold site of La, with 3 O at 2.04 to 2.17 Å.", "relaxation_is_a_rough_one_from_an_extended_curve_in": "HSE06, DD-r²SCAN, HISS and r²SCAN", "relaxation_energy_eV": {"HSE06": 1.85, "DD-r²SCAN": 1.99, "HISS": 2.04, "r²SCAN": 1.54}, "phonon_energy_meV": {"HSE06": 18, "DD-r²SCAN": 19, "HISS": 19, "r²SCAN": 18}, "Huang_Rhys_factor": {"HSE06": 91.0, "DD-r²SCAN": 94.0, "HISS": 96.0, "r²SCAN": 74.0}}], "electron_capture": {"reaction": "Sb_La(0) + e⁻ → Sb_La(-1)", "centre": "neutral", "energy_released_eV": {"HSE06": 0.67, "DD-r²SCAN": 0.97, "HISS": 0.69, "r²SCAN": 0.34}, "barrier_rests_on_an_extended_curve_in": "HSE06, DD-r²SCAN, HISS and r²SCAN", "Marcus's_barrier_eV": {"HSE06": 0.21, "DD-r²SCAN": 0.14, "HISS": 0.24, "r²SCAN": 0.28}, "absorbed_light_that_frees_the_carrier_eV": {"HSE06": 2.71, "DD-r²SCAN": 3.1, "HISS": 2.87, "r²SCAN": 2.27}, "direct_multiphonon_cross_section_at_300_K_cm²": {"HSE06": 1e-19, "DD-r²SCAN": 1.6e-18, "HISS": 1.7e-20, "r²SCAN": 5.5e-21}, "its_range_among_the_hybrids_in_decades": 2.0, "in_HSE06": {"coupling_eV_per_u½Å": 0.0042, "coupling_taken_at": "Sb_La(-1)", "Sommerfeld_factor_at_300_K": 1.0, "coefficient_at_300_K_cm³_per_s": 1.2e-12, "cross_section_cm²": {"150 K": 1e-22, "450 K": 1.4e-18}, "its_activation_energy_near_300_K_eV": 0.2}}, "hole_capture": {"reaction": "Sb_La(-1) + h⁺ → Sb_La(0)", "centre": "attractive", "energy_released_eV": {"HSE06": 4.57, "DD-r²SCAN": 5.06, "HISS": 5.21, "r²SCAN": 3.89}, "Marcus's_barrier_eV": {"HSE06": 0.88, "DD-r²SCAN": 1.09, "HISS": 1.13, "r²SCAN": 0.67}, "emitted_light_eV": {"HSE06": 2.53, "DD-r²SCAN": 2.93, "HISS": 3.02, "r²SCAN": 1.96}, "its_width_at_0_K_eV": {"HSE06": 0.47, "DD-r²SCAN": 0.48, "HISS": 0.49, "r²SCAN": 0.46}, "doubts_on_the_cross_section": "An attractive centre often captures much faster through its hydrogen-like states.", "direct_multiphonon_cross_section_at_300_K_cm²": {"HSE06": "under 1e-24", "DD-r²SCAN": "under 1e-24", "HISS": "under 1e-24", "r²SCAN": "under 1e-24"}, "in_HSE06": {"coupling_eV_per_u½Å": 0.0096, "coupling_taken_at": "Sb_La(-1)", "Sommerfeld_factor_at_300_K": 8.5}}, "agreement_between_methods": {"the_level_lies": {"in the gap's upper half": "HSE06, DD-r²SCAN, HISS and r²SCAN"}, "the_lower_barrier_on_the_curves_is": {"the electron's": "HSE06, DD-r²SCAN, HISS and r²SCAN"}, "the_electron's_capture_is": {"not inverted": "HSE06, DD-r²SCAN, HISS and r²SCAN"}, "the_hole's_capture_is": {"inverted": "HSE06, DD-r²SCAN, HISS and r²SCAN"}, "range_of_λ_among_the_hybrids_as_percent_of_its_mean": 8}, "atoms_in_HSE06": {"orbital_that_takes_the_carrier": "By Löwdin's projections at x = 0.4 and one k-point, which can make like atoms differ, it has 37% on Sb1 (mostly p), 9% on La4 (mostly d), 9% on La6 (mostly d), 6% on O2 (mostly p) and 6% on O3 (mostly p), and 4% on the half of the atoms that is furthest from the defect.", "bonds_and_near_distances_that_change_most_Å_from_0_to_-1": ["O4–Sb1 2.135 → 3.026", "La1–O4 2.513 → 2.334", "La5–O4 2.452 → 2.282", "O4–La3 2.447 → 2.280", "O8–La3 2.702 → 2.824", "O2–La2 2.447 → 2.335"], "columns": "atom | place at x = 0, in Å from the defect's middle | move to x = 1, in Å | moments at x = 0 and 1, in μB | Bader charges likewise", "nearest_atoms": ["Sb1 | 0.00 0.00 0.00 | -0.47 -0.27 -0.09 | 0.00 0.44 | 1.92 1.33", "O1 | 0.00 0.00 -2.03 | -0.03 -0.01 -0.03 | 0.00 0.04 | -1.39 -1.39", "O2 | -1.82 1.04 -0.38 | -0.17 0.19 -0.04 | 0.00 0.08 | -1.39 -1.39", "O3 | 0.00 -2.10 -0.39 | 0.08 -0.24 -0.04 | 0.00 0.08 | -1.39 -1.39", "O4 | 1.82 1.05 -0.38 | 0.32 0.17 -0.09 | 0.00 0.02 | -1.39 -1.38", "O5 | 0.00 2.61 1.79 | 0.00 0.01 0.05 | 0.00 0.01 | -1.45 -1.45", "O6 | 2.28 -1.31 1.80 | 0.00 -0.04 0.04 | 0.00 0.01 | -1.45 -1.45", "O7 | -2.28 -1.32 1.80 | 0.07 0.05 0.07 | 0.00 0.05 | -1.45 -1.44", "La1 | 1.98 1.13 -2.89 | 0.02 0.00 0.09 | 0.00 0.01 | 2.15 2.13", "La2 | -1.92 3.41 0.25 | 0.01 0.06 0.00 | 0.00 0.01 | 2.15 2.14", "La3 | 1.92 3.41 0.25 | 0.01 -0.03 -0.03 | 0.00 0.00 | 2.15 2.13", "La4 | -1.99 -3.37 0.25 | -0.01 -0.01 -0.03 | 0.00 0.07 | 2.15 2.11", "La5 | 3.92 -0.05 0.26 | -0.02 0.01 -0.03 | 0.00 0.00 | 2.14 2.13", "La6 | -3.92 -0.06 0.26 | -0.01 0.00 -0.03 | 0.00 0.07 | 2.14 2.11", "O8 | 1.99 5.66 1.75 | 0.01 0.07 0.04 | 0.00 0.00 | -1.47 -1.47"]}, "curves_in_HSE06": {"columns": "x | Q in u½Å | the cell's energy in eV above its own minimum, of Sb_La(0) | of Sb_La(-1). Brackets mark a point that the curve leaves out, as one charge's electrons are changing their state there or before it, and a dash one that wasn't obtained.", "points": ["-0.55 | -3.91 | 2.687 | (3.393)", "-0.45 | -3.19 | 1.472 | (2.188)", "-0.33 | -2.35 | 0.645 | (1.371)", "0.00 | 0.00 | 0.000 | (0.750)", "0.20 | 1.41 | 0.113 | (0.860)", "0.40 | 2.82 | 0.378 | 0.597", "0.60 | 4.23 | 0.742 | 0.284", "0.80 | 5.64 | 1.190 | 0.074", "1.00 | 7.06 | 1.726 | 0.000", "1.28 | 9.01 | 2.623 | 0.152", "1.55 | 10.92 | 3.671 | 0.601", "1.84 | 12.96 | 4.926 | 1.381", "2.16 | 15.27 | (6.420) | 2.579"]}, "host_crystal": {"primitive_cell_Å": ["3.9352 0.0000 0.0000", "-1.9676 3.4080 0.0000", "0.0000 0.0000 6.1270"], "supercell_matrix": [[2, 4, 0], [2, -2, 0], [-1, -2, -2]], "nearest_image_Å": 13.6, "means_over_directions_in_r²SCAN": {"optical_permittivity": 4.45, "static_permittivity": 26.2, "mean_longitudinal_optical_phonon_meV": 64}, "masses_of_one_band_and_valley_in_HSE06": {"electron": {"density_of_states": 1.0, "harmonic_mean": 1.0}, "hole": {"density_of_states": 2.3, "harmonic_mean": 1.9}}}, "notes_on_the_results": {"notes_with_values_in_HSE06_unless_they_name_another_method": ["Sb_La(-1) is never the lowest charge (a negative U), by at least 0.63 eV: 0 and -2 are equal at 3.94 eV from the valence band's edge."]}, "run_times": ["HSE06 relaxation and search for lower electronic states in our DFT code, 3 runs (120 atoms): 21 to 25 s each on one H100.", "HSE06 in our DFT code: both charges' relaxations, the points of both curves, and the searches for lower electronic states (120 atoms): 245 s on one H100.", "HSE06 relaxation of the perfect supercell, and band edges in the primitive cell, in our DFT code (120 atoms): 19 s on one H200.", "HSE06 electron–phonon couplings with the band edges in our DFT code (120 atoms): 132 s on one H100.", "DD-r²SCAN in our DFT code: both charges' relaxations, the points of both curves, and the searches for lower electronic states (120 atoms): 237 s on one H100.", "DD-r²SCAN relaxation of the perfect supercell, and band edges in the primitive cell, in our DFT code (120 atoms): 19 s on one H200.", "HISS in our DFT code: both charges' relaxations, the points of both curves, and the searches for lower electronic states (120 atoms): 223 s on one H100.", "HISS relaxation of the perfect supercell, and band edges in the primitive cell, in our DFT code (120 atoms): 31 s on one H200.", "r²SCAN in our DFT code: both charges' relaxations, the points of both curves, and the searches for lower electronic states (120 atoms): 1,001 s on 32 vCPUs (AMD EPYC 9755).", "r²SCAN relaxation of the perfect supercell, and band edges in the primitive cell, in our DFT code (120 atoms): 18 s on 32 vCPUs (AMD EPYC)."]}